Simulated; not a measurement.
{"material": "amorphous Hf₄₇Zr₄₀Ti₁₃ oxide", "nominal_atomic_percent": {"Hf": 15.67, "O": 66.67, "Ti": 4.33, "Zr": 13.33}, "how_its_cells_were_made": "The learned potential PET-MAD-S 1.6 cooled 6 melts of about 100 atoms (starting temperature 3800 to 4400 K) at 84 to 97 K/ps, with its pressure corrected to DFT's, to 45% of their starting temperature, and then to 300 K in a few ps. VASP, in r²SCAN+rVV10 without spin, then relaxed each glass's atoms and volume at 0 K. Springs kept the hot anions from pairing. So fast a quench leaves more disorder than a real glass has, and the composition may really crystallise or unmix.", "cell": "Number 4 of 6. One cell's values scatter about the glass's.", "atoms_in_the_cell": {"Hf": 16, "O": 66, "Ti": 4, "Zr": 13}, "structure": {"method": "A learned potential's quench, last relaxed in r²SCAN+rVV10 by our DFT code.", "cubic_cell_side_angstrom": 10.516, "positions_angstrom": {"Hf": [[5.46, 10.11, 0.33], [9.63, 5.38, 5.63], [6.02, 8.77, 7.67], [2.87, 9.42, 8.49], [9.46, 3.85, 8.53], [8.7, 8.61, 9.15], [8.14, 1.2, 9.83], [3.52, 6.78, 1.52], [1.04, 4.43, 2.87], [0.35, 8.0, 3.9], [3.84, 4.21, 4.46], [2.46, 1.47, 4.44], [3.64, 5.78, 8.73], [6.57, 6.89, 3.69], [8.46, 9.02, 2.05], [5.68, 3.09, 9.24]], "O": [[5.63, 0.47, 2.28], [9.42, 1.62, 7.37], [5.38, 6.32, 2.11], [9.7, 5.25, 9.86], [1.28, 3.17, 1.27], [8.39, 5.21, 7.32], [8.25, 8.9, 7.25], [1.66, 7.66, 2.11], [5.51, 3.08, 3.94], [7.79, 5.41, 4.6], [5.0, 6.92, 7.45], [9.52, 3.49, 2.69], [9.73, 10.48, 9.28], [7.63, 2.85, 8.74], [3.68, 2.69, 5.88], [4.33, 0.6, 4.87], [1.03, 0.8, 0.6], [9.27, 2.73, 0.12], [7.76, 1.46, 4.65], [4.46, 7.81, 4.07], [2.94, 5.29, 2.89], [1.9, 8.68, 10.15], [5.21, 1.69, 7.94], [0.47, 1.48, 3.67], [10.51, 9.53, 2.47], [5.2, 5.67, 4.95], [6.75, 8.66, 0.93], [10.47, 5.66, 1.62], [2.98, 3.81, 8.72], [7.06, 7.4, 9.12], [6.77, 9.0, 3.61], [0.34, 5.92, 4.11], [2.34, 0.83, 8.69], [6.51, 10.19, 6.16], [6.25, 1.56, 0.11], [9.4, 3.42, 5.21], [6.82, 7.5, 5.81], [1.81, 7.99, 5.34], [0.99, 9.61, 7.42], [4.68, 6.59, 10.27], [4.69, 9.19, 9.24], [3.36, 2.55, 3.01], [0.36, 4.68, 7.13], [6.95, 4.92, 10.4], [0.73, 2.67, 8.78], [7.77, 6.4, 1.86], [4.3, 3.28, 0.31], [6.61, 3.49, 6.08], [4.05, 9.11, 6.78], [2.34, 5.93, 10.46], [8.53, 0.45, 1.29], [7.06, 3.42, 2.05], [5.35, 4.71, 8.19], [8.82, 7.86, 3.72], [9.59, 9.88, 5.08], [4.05, 8.84, 1.56], [9.42, 8.12, 0.5], [3.58, 0.69, 0.55], [7.05, 10.07, 9.23], [2.6, 10.23, 3.34], [2.43, 7.3, 7.86], [10.34, 7.47, 8.66], [3.07, 5.25, 6.34], [1.75, 3.63, 4.68], [1.22, 1.54, 6.26], [9.94, 7.39, 5.94]], "Ti": [[0.44, 0.85, 8.13], [0.75, 7.86, 7.08], [6.48, 6.61, 0.35], [7.95, 9.08, 5.41]], "Zr": [[2.0, 9.72, 1.42], [4.68, 9.7, 3.52], [10.19, 1.65, 1.77], [3.67, 7.25, 5.86], [5.69, 1.65, 6.02], [2.0, 3.45, 6.96], [7.59, 3.38, 4.06], [9.72, 1.41, 5.34], [6.49, 5.46, 6.67], [5.22, 2.41, 1.95], [8.66, 4.63, 1.13], [2.42, 2.31, 10.32], [0.52, 6.83, 0.08]]}}, "density": {"method": "The volume that VASP's r²SCAN+rVV10 gave after the learned potential's quench.", "known_error": "It was 4% from the measured density (root mean square) in 45 oxide glasses and dense films.", "g_per_cm3": 7.55}, "thermal_conductivity": {"method": "Calculated by the harmonic theory of Allen and Feldman, in r²SCAN+rVV10 without spin, by our plane-wave PAW DFT code. That relaxed the cell's atoms again at its volume, to 0.003 eV/Å, and found its force constants by perturbation theory, at 500 eV and Γ. They were interpolated to 4×4×4 wavevectors, with the long-ranged forces of the Born charges. A mode's diffusivity sums its couplings to the others by the heat flux, and we gave that sum's delta function a Gaussian's standard deviation of 1.2 meV, which is four spacings of the lower half of the modes. The modes have Bose–Einstein statistics, and the structure is frozen at every temperature. Anharmonicity, the long free paths of sound waves, any electrons' heat and a film's interfaces are left out.", "known_error": "It usually reads low, and it failed its check on films. For about 55 bulk oxide glasses at room temperature, it gave a median 0.8 of the measured value, and 0.65 to 1.1 for eight in ten. About a quarter of those were measured as diffusivities, which we multiplied by our own heat capacities. For 19 oxide and nitride films the median was 0.8 too, but that range was 0.5 to 1.6, and it predicted the changes between one laboratory's films no better than assuming none. In–Zn and In–Ga–Zn oxides read 0.45 to 0.75, and no oxide of Hf or Zr could be checked. Other temperatures are nearly unchecked, and the cold values can be much lower still, as Si₃N₄'s was at 100 K.", "cautions": ["Some of these results are doubtful; see the notes after them."], "at_300_k_w_per_m_k": 0.952, "along_x_y_and_z_at_300_k_w_per_m_k": [0.999, 0.929, 0.928], "by_temperature_w_per_m_k": {"100 K": 0.431, "150 K": 0.624, "200 K": 0.771, "250 K": 0.877, "300 K": 0.952, "400 K": 1.05, "500 K": 1.1, "600 K": 1.13}, "notes_on_the_results": {"cautions": ["In this cell, some interpolated modes away from Γ are imaginary, and are left out."]}}, "dielectric_response": {"method": "Perturbation theory in r²SCAN+rVV10 by our DFT code, on a shifted 2×2×2 mesh, with the ions' part from the harmonic modes at Γ. One soft mode can dominate that part in a cell.", "known_error": "These weren't themselves checked against measurements. In 356 oxide cells both constants were a median 2% above those of a method in VASP, whose static constant erred by about 25% against measured oxides. That one was 1.6 to 1.8 times too high for five of nine films with much La or Zr, and only 0.4 to 0.6 of the four highest measured constants, those of Nb₂O₅, SrTa₂O₆, LaLuO₃ and a bismuth borate.", "electronic_dielectric_constant": 4.84, "static_dielectric_constant": 27.4, "mean_born_charges_e": {"Hf": 5.2, "O": -2.59, "Ti": 5.05, "Zr": 5.17}}, "run_times": ["r²SCAN+rVV10 relaxation, perturbation theory with a field and Allen–Feldman sums in our DFT code (99 atoms): 669 s on 16 vCPUs (AMD EPYC)."]}